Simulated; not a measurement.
{"formula": "ZrTa2C3", "space_group": "Immm", "property": "surface energy and work function", "of": {"face": "(0 1 1)", "termination": "half a plane of Zr, with C at 0.71 Å beneath it as cut"}, "method": {"name": "r²SCAN on a slab", "program": "dft", "known_error": "In our r²SCAN tests, work functions were 0.2 eV too low on average and up to 0.7 (37 faces of 16 crystals), and five elements' mean surface energies within 21% of measurement; compounds' are untested."}, "notes": ["The surface stress is rough: in our test on one face of a metal, it went from 0.8 to 1.9 N/m with the mesh and the thickness.", "The cut leaves half of one plane on each side, and a face that ends in a whole plane can have very different values.", "The cut breaks 29.3 Zr–Ta (3.20 to 3.22 Å), 17.6 Zr–C (2.27 to 2.31 Å), 11.7 Ta–C (2.27 Å), 11.7 Ta–Ta (3.22 Å) and 5.9 Zr–Zr (3.20 Å) bonds per nm², for the two new faces together.", "The slab is bare and stoichiometric. A learned potential (PET-OMat) chose its cut and starting positions, from which r²SCAN relaxed it. A reconstruction may have been missed, and no other thickness was tried.", "The values leave out spin–orbit coupling."], "values": {"surface_energy_J_per_m2": 2.82, "work_function_eV": 2.12, "tensile_surface_stress_averaged_over_directions_N_per_m": 1.9, "outer_atoms_move_out_from_slab_middle_A": {"Zr": -0.1}}, "structure": {"cell": {"a": 3.204, "b": 4.54, "c": 9.624}, "sites": [["Zr", "2a", 0, 0, 0], ["Ta", "4i", 0, 0, 0.3347], ["C", "2d", 0.5, 0, 0.5], ["C", "4j", 0.5, 0, 0.1728]], "relaxed_in": "r²SCAN", "starting_structure": "a calculated one from the Alexandria database", "slab": {"atoms": 48, "thickness_A": 16.4, "surface_cell": {"a": 5.56, "b": 6.41, "gamma": 106.8}}}, "ground_state": {"method": "r²SCAN", "program": "dft", "energy_above_hull_meV_per_atom": 11, "magnetic_order": "none"}, "notes_on_the_results": {"notes": ["Another cut of this face gives 3.01 J/m², as the mean of its two sides."]}, "run_times": {"this_property": ["The learned potential PET-OMat, first guess at the structure, which DFT may not use (6 atoms): 7 s on 4 vCPUs (Intel Xeon).", "The learned potential PET-OMat, screening and relaxations of candidate slabs, 3 runs (at most 112 atoms): from 25 s (1 face) to 2.1 min (14 faces) on 16 vCPUs (AMD EPYC), summing to 3.4 min.", "r²SCAN relaxation in a fixed cell (30 atoms, 48 k-points, cell with vacuum, 5 steps): 19 s on 16 vCPUs (AMD EPYC).", "r²SCAN single point, 2 runs: 80 s (30 atoms, 102 k-points, cell with vacuum) and 2.3 min (6 atoms, 2,958 k-points) on 4 vCPUs.", "r²SCAN relaxation in a fixed cell, 3 runs (cell with vacuum): from 67 s (36 atoms, 48 k-points, 6 steps) to 88 s (48 atoms, 42 k-points, 5 steps) on 16 vCPUs (Intel Xeon), summing to 4.0 min.", "r²SCAN single point, 5 runs: from 32 s (36 atoms, 108 k-points, cell with vacuum) to 1.7 min (48 atoms, 90 k-points, cell with vacuum) on 16 vCPUs, summing to 4.8 min.", "r²SCAN single point (6 atoms, 2,720 k-points): 73 s on 4 vCPUs (Intel Xeon).", "Together these used 3.6 vCPU-hours.", "These runs were for 4 cuts of its faces together."]}}